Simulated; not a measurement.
{"material": "amorphous Si₅₄B₂₃Ca₁₈Al₅ oxide", "family": "silicate glasses and oxynitrides", "design": {"base": "Si", "second": "B", "second_percent": 23, "third": "Ca", "third_percent": 18, "fourth": "Al", "fourth_percent": 5, "nitrogen": 0}, "nominal_atomic_percent": {"Al": 1.87, "B": 8.58, "Ca": 6.72, "O": 62.69, "Si": 20.15}, "method": "One cell of this glass, which learned potentials quenched from the melt and DFT then relaxed. One cell's values scatter about the glass's. Springs kept the hot anions from pairing. So fast a quench leaves more disorder than a real glass has, and the composition may really crystallise or unmix. VASP then calculated the cells in r²SCAN+rVV10 at one k-point, without spin. A cell counts as relaxed if no force is over 0.15 eV/Å. A learned potential proposes how the ions follow a strain or a field, and directions in which it slides are pinned. That can leave one cell's modulus a fifth too high. The moduli are Voigt's averages, an upper bound. Neighbours are counted within 1.32 times the cation's usual distance to its three nearest anions, and their means are over the cations. The mean bond length averages each kind of bond's median. The formation energy is from the elements' crystals and molecules, whose runs had their own cutoff and k-meshes, with no correction. The electrons' responses are plain r²SCAN's. The spectrum is of independent electrons on a finer mesh, with the empty bands raised by HSE06's shift. Tauc's line is fitted where α is 30,000 to 200,000 per cm, and no gap is given where it ends well below the cells' lowest transitions. The index is at 633 nm, from ε∞ in a finite field, with that spectrum's dispersion.", "check_against_measurements": {"summary": "Against measurements on dense films and bulk glasses of oxides and oxynitrides, this method's mean error, and its root-mean-square error in a change, were: density 1% low and 5% (45 cases); Young's modulus 18% low and 21% (29 cases); index 1% high and 3% (34 cases); dielectric constant κ 3% low and 37% (76 cases); Tauc gap 13% low and 23% (31 cases, and 1 with no value). Over amorphous materials of all sorts, they were 1% high and 2% for 50 bond lengths, and 1% high and 13% for 53 coordination numbers. No formation energy or thermal conductivity was compared.", "properties": {"density": {"bar": "met", "least_change_taken_as_resolved": "12%"}, "Young's modulus": {"bar": "missed, with an error in a change of 21% (23% among films), against a bar of 11% and 64% for predicting no change", "least_change_taken_as_resolved": "26%"}, "refractive index": {"bar": "missed, with an error in a change of 4.1% among films, against a bar of 3.5% and 19% for predicting no change", "least_change_taken_as_resolved": "7%"}, "dielectric constant κ": {"bar": "missed, with an error in a change of 37% (45% among films), against a bar of 15% and 90% for predicting no change", "least_change_taken_as_resolved": "57%"}, "Tauc gap": {"bar": "missed, with an error in a change of 23%, against a bar of 9% and 39% for predicting no change", "least_change_taken_as_resolved": "26%"}, "mean bond length": {"bar": "missed, with an error in a change of 2.7% among films, against a bar of 2% and 22% for predicting no change", "least_change_taken_as_resolved": "4%"}, "mean coordination number": {"bar": "missed, with an error in a change of 13% (15% among films), against a bar of 10% and 69% for predicting no change", "least_change_taken_as_resolved": "17%"}}}, "atoms_in_the_cell": {"Al": 2, "B": 8, "Ca": 7, "O": 62, "Si": 20}, "density_g_per_cm3": 2.617, "youngs_modulus_gpa": 71.539, "mean_coordination": 4.297, "mean_bond_length_angstrom": 1.821, "formation_energy_ev_per_atom": -2.96, "static_dielectric_constant": 6.612, "refractive_index": 1.579, "tauc_gap_ev": 6.774, "bulk_modulus_gpa": 46.899, "shear_modulus_gpa": 28.713, "electronic_dielectric_constant": 2.462, "hse06_gap_between_levels_at_gamma_ev": 5.889, "failures": [], "structure_from_the_learned_potential": {"cubic_cell_side_angstrom": 10.938, "positions_angstrom": {"Al": [[2.253, 4.998, 8.721], [6.744, 4.58, 10.42]], "B": [[0.456, 0.921, 8.651], [3.276, 8.697, 2.887], [0.72, 2.72, 10.295], [5.544, 3.553, 1.768], [5.834, 1.183, 1.133], [9.433, 9.366, 0.031], [10.321, 4.079, 9.052], [6.13, 10.058, 2.347]], "Ca": [[9.716, 1.427, 4.018], [9.174, 3.568, 1.206], [5.941, 5.302, 6.094], [7.045, 8.429, 7.897], [1.781, 5.857, 1.626], [5.271, 6.398, 2.497], [3.282, 10.804, 9.212]], "O": [[3.266, 9.54, 1.796], [2.717, 6.138, 9.975], [9.167, 10.341, 10.082], [7.978, 8.802, 5.57], [10.32, 3.76, 4.609], [8.069, 4.323, 5.817], [6.052, 9.232, 1.272], [3.181, 1.73, 7.228], [5.101, 9.391, 9.501], [7.723, 6.292, 7.403], [3.896, 5.134, 1.118], [4.719, 7.363, 0.317], [8.224, 5.55, 10.471], [10.385, 5.431, 1.7], [5.365, 5.364, 9.743], [0.543, 4.693, 8.823], [10.919, 9.479, 6.008], [7.068, 7.92, 10.248], [6.472, 9.556, 3.556], [5.224, 2.404, 1.095], [2.336, 1.129, 1.975], [1.156, 10.826, 8.056], [5.386, 9.063, 5.965], [1.291, 3.358, 6.179], [9.442, 9.706, 1.355], [10.084, 1.1, 8.423], [8.241, 3.153, 3.305], [3.764, 4.969, 4.705], [5.188, 3.56, 7.061], [6.482, 4.42, 1.278], [10.861, 2.273, 2.222], [10.439, 7.738, 2.888], [3.255, 3.615, 8.99], [1.815, 10.492, 10.822], [1.498, 3.161, 0.382], [7.46, 0.68, 8.572], [10.338, 3.181, 10.154], [3.15, 7.369, 2.797], [9.574, 10.014, 3.956], [8.172, 7.031, 1.655], [1.345, 0.79, 5.586], [2.727, 9.646, 6.555], [3.318, 2.356, 4.714], [8.984, 0.552, 5.865], [6.193, 7.048, 4.493], [5.012, 1.637, 8.958], [3.497, 7.315, 5.653], [2.275, 3.662, 2.779], [5.889, 0.463, 2.285], [9.177, 4.183, 8.323], [1.32, 5.673, 4.846], [8.803, 5.782, 3.806], [3.528, 9.39, 4.077], [0.821, 9.991, 2.441], [1.191, 1.774, 9.423], [2.612, 5.53, 7.122], [7.173, 2.987, 9.914], [9.571, 8.022, 10.592], [8.94, 9.65, 7.586], [10.304, 5.509, 6.489], [5.051, 3.731, 3.06], [6.417, 0.693, 0.008]], "Si": [[4.158, 5.907, 10.672], [9.485, 6.48, 2.507], [9.264, 9.929, 5.768], [1.464, 2.483, 1.889], [6.561, 8.565, 4.813], [8.29, 7.073, 0.018], [3.593, 3.621, 3.765], [8.81, 5.172, 7.08], [8.919, 10.921, 8.572], [2.287, 2.081, 5.931], [5.638, 8.607, 10.765], [2.747, 5.913, 5.604], [2.021, 10.53, 1.441], [4.226, 2.792, 8.031], [1.232, 10.351, 6.479], [10.305, 9.348, 2.694], [0.361, 4.585, 5.603], [6.533, 1.566, 9.563], [8.762, 4.244, 4.321], [3.784, 8.881, 5.569]]}}, "structure_relaxed_by_dft": {"cubic_cell_side_angstrom": 10.78, "positions_angstrom": {"Al": [[2.208, 4.917, 8.651], [6.813, 4.495, 10.067]], "B": [[0.462, 0.953, 8.532], [3.286, 8.356, 2.721], [0.688, 2.679, 10.221], [5.184, 3.691, 1.413], [5.663, 1.218, 1.072], [9.342, 9.428, 10.74], [10.13, 4.023, 8.981], [6.016, 9.972, 2.353]], "Ca": [[9.677, 1.483, 4.298], [8.959, 3.402, 1.334], [5.716, 5.351, 6.279], [6.879, 8.507, 7.83], [1.782, 5.624, 1.48], [5.573, 6.174, 2.447], [3.124, 10.643, 9.201]], "O": [[3.08, 9.168, 1.623], [2.735, 5.978, 9.965], [9.119, 10.356, 9.804], [7.943, 8.554, 5.501], [10.098, 3.869, 4.554], [7.859, 4.353, 5.811], [5.844, 9.062, 1.351], [3.021, 1.718, 7.156], [4.856, 9.195, 9.439], [7.555, 6.308, 7.413], [4.132, 4.669, 0.91], [4.819, 7.051, 0.357], [8.22, 5.56, 10.178], [10.217, 5.383, 1.708], [5.415, 5.291, 9.346], [0.517, 4.651, 8.789], [0.102, 9.225, 5.847], [6.99, 7.95, 10.067], [6.538, 9.52, 3.525], [4.979, 2.376, 0.913], [2.341, 1.029, 1.976], [1.117, 10.658, 7.929], [5.388, 9.039, 5.872], [1.252, 3.41, 6.046], [9.282, 9.753, 1.323], [9.976, 1.243, 8.244], [8.062, 2.943, 3.428], [3.736, 4.875, 4.749], [5.106, 3.426, 6.928], [6.482, 4.288, 1.055], [10.723, 2.175, 2.377], [10.031, 7.708, 2.974], [3.253, 3.569, 8.925], [1.538, 10.298, 10.709], [1.443, 3.132, 0.484], [7.273, 0.457, 8.315], [10.144, 3.128, 10.086], [3.234, 7.017, 2.683], [9.379, 10.017, 4.018], [7.961, 6.959, 1.54], [1.201, 0.854, 5.48], [2.772, 9.642, 6.327], [3.311, 2.285, 4.645], [8.906, 0.387, 6.211], [6.076, 6.966, 4.451], [4.899, 1.492, 8.802], [3.536, 7.251, 5.671], [2.273, 3.62, 2.784], [5.68, 0.51, 2.247], [9.035, 4.118, 8.183], [1.305, 5.742, 4.788], [8.39, 5.632, 3.61], [3.632, 9.118, 3.86], [0.785, 9.805, 2.567], [1.214, 1.759, 9.354], [2.577, 5.51, 7.089], [7.099, 2.875, 9.541], [9.508, 8.041, 10.447], [9.002, 9.267, 7.536], [10.121, 5.594, 6.435], [4.999, 3.757, 2.91], [6.365, 0.678, 0.013]], "Si": [[4.265, 5.682, 10.408], [9.234, 6.408, 2.449], [9.217, 9.608, 5.78], [1.467, 2.389, 1.966], [6.527, 8.464, 4.73], [8.23, 7.075, 10.697], [3.631, 3.584, 3.736], [8.64, 5.207, 7.037], [8.86, 0.028, 8.125], [2.217, 2.107, 5.822], [5.521, 8.451, 10.669], [2.732, 5.881, 5.562], [1.896, 10.286, 1.46], [4.152, 2.693, 7.928], [1.245, 10.22, 6.347], [10.035, 9.317, 2.707], [0.323, 4.672, 5.531], [6.454, 1.429, 9.337], [8.487, 4.178, 4.311], [3.821, 8.802, 5.414]]}}, "run_times": ["melt and quench on the learned potential PET-MAD-S 1.6 (with VASP's single points, to correct its pressure), 6 runs (97 to 102 atoms): 6,339 to 12,872 s each on 4 vCPUs (AMD EPYC).", "r²SCAN+rVV10 relaxation in VASP, 6 runs (97 to 102 atoms): 319 to 1,397 s each on 16 vCPUs (AMD EPYC, Intel Xeon).", "r²SCAN response to a field in VASP, 4 runs (97 to 99 atoms): 1,101 to 1,791 s each on 16 vCPUs (AMD EPYC).", "r²SCAN+rVV10 force constants in VASP, 4 runs (97 to 99 atoms): 455 to 1,275 s each on 16 vCPUs (AMD EPYC, Intel Xeon).", "r²SCAN+rVV10 elastic constants in VASP, 5 runs (97 to 99 atoms): 723 to 1,128 s each on 16 vCPUs (AMD EPYC, Intel Xeon).", "HSE06 levels in VASP, 4 runs (97 to 99 atoms): 110 to 160 s each on 16 vCPUs (AMD EPYC, Intel Xeon).", "r²SCAN optical spectrum in VASP, 4 runs (97 to 99 atoms): 614 to 659 s each on 16 vCPUs (AMD EPYC).", "r²SCAN+rVV10 elastic constants in VASP, with no result: 894 s on 16 vCPUs (AMD EPYC)."]}